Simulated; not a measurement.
{"formula": "Rb2NiF6", "space_group": "Fm-3m", "property": "quasiparticle band gap", "method": {"name": "G₀W₀ from r²SCAN, without phonons or spin–orbit coupling, but for the values that name the coupling", "program": "dft", "known_error": "In our tests on nine compounds of Fe, Co, Ni, Ru or Pt without moments, whose gaps are under 3 eV, G₀W₀ from r²SCAN missed the measured gap by 0.25 eV on average, and was usually too wide."}, "notes": ["If the gap lies between d levels of Ni, it is among the least sure in GW, and can change by over 0.5 eV with the functional that GW starts from.", "For the gap with spin–orbit coupling, each band edge is moved as the coupling moves it in r²SCAN.", "Excitons absorb light below this gap: in our calculations on halides by 0.1 eV in a network with a narrow gap, as in PbI₂, and by 0.5 to 2.3 eV where the gap is wide or the complexes are separate, as in NaCl, LiF and Cs₂TiBr₆.", "The DFT code gives the quasiparticle levels, and our own scripts extrapolate them in plane waves and k-points and interpolate them onto a denser mesh of k-points."], "caution": "Some of these results are doubtful; see the notes after them.", "values": {"band_gap_eV": 6.04, "gap_type": "direct, or nearly so", "valence_top_at": "X", "conduction_bottom_at": "X", "least_direct_gap_eV": 6.04, "numerical_error_eV": 0.09, "quasiparticle_weight_at_valence_top": 0.73, "quasiparticle_weight_at_conduction_bottom": 0.75, "gap_between_the_same_states_in_r²SCAN_eV": 2.6, "gap_between_the_same_states_with_bare_exchange_eV": 17.4, "band_gap_with_spin_orbit_eV": 6.0, "least_direct_gap_with_spin_orbit_eV": 6.0}, "structure": {"cell": {"a": 8.408}, "sites": [["Rb", "8c", 0.25, 0.25, 0.25], ["Ni", "4a", 0, 0, 0], ["F", "24e", 0.2117, 0, 0]], "relaxed_in": "r²SCAN+U (U = 2.4 eV on Ni)", "starting_structure": "a measured one from the Crystallography Open Database"}, "ground_state": {"method": "r²SCAN+U", "program": "dft", "energy_above_hull_meV_per_atom": 0, "band_gap_eV": 3.01, "magnetic_order": "none"}, "notes_on_the_results": {"notes": ["G₀W₀ starts from r²SCAN without the U, whose gap on this structure is 2.59 eV.", "Other k-points, in another valley or along a flat band, lie so near an edge in energy that whether the gap is direct is too close to tell. Taken at face value, the valence band is about as high at W as at X.", "In r²SCAN+U the valence-band top is at Γ, where G₀W₀'s band is too near its own top to tell which is higher.", "On 64 k-points, with the screening and the empty bands cut off at 100 eV, G₀W₀'s gap is an unconverged 6.29 eV. Extrapolating the mesh, from 16 and 64 points, changes that by 0.00 eV. Extrapolating the basis, by runs with harder PAW files and cutoffs of up to 260 eV on a coarser mesh, and by a remainder that is fitted to higher cutoffs in small cells, changes it by −0.25 eV. The numerical error is about ±0.09 eV, mostly from the basis.", "G₀W₀ more than doubles r²SCAN's gap, so it depends more than usual on that start. In our tests on 14 such crystals, a start from HSE06 gave 0.1 to 1.3 eV more, with a median of 0.45.", " That shortfall comes from our incomplete basis and not from GW, since with the DFT code's basis correction, which these runs lack, it gives 1.0 eV. From HSE06 it gives 1.4 eV without that correction and 1.9 with it."]}, "run_times": {"this_property": ["G₀W₀@r²SCAN quasiparticle energies with their ground state, 6 runs (9 atoms): from 6 s (4 k-points, 376 bands, 100 eV screening cutoff) to 33 s (4 k-points, 1,454 bands, 260 eV screening cutoff) on 4 vCPUs (Intel Xeon), summing to 1.8 min.", "r²SCAN+U single point with band energies (9 atoms, 7×7×7 k-mesh, bands at 4 k-points): 7 s on 4 vCPUs (Intel Xeon).", "r²SCAN single point, 2 runs (9 atoms): 5 s (4×4×4 k-mesh) and 5 s (7×7×7 k-mesh) on 4 vCPUs (AMD EPYC).", "r²SCAN single point with band energies, 3 runs (9 atoms, 4×4×4 k-mesh): from 4 s to 5 s (both of those: bands at 11 k-points) on 4 vCPUs (AMD EPYC), summing to 14 s.", "r²SCAN+SOC single point with band energies (9 atoms, 4×4×4 k-mesh, with a search for the band edges over many further k-points): 7 s on 16 vCPUs (Intel Xeon).", "Together these used 11 vCPU-minutes."]}}